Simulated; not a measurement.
{"formula": "Sr2CoPdO6", "space_group": "P-1", "property": "refractive index and optical absorption", "method": {"name": "r²SCAN+U by independent particles, moved to HSE06's gap, without excitons, local fields, phonons or spin–orbit coupling", "program": "dft", "known_error": "We have no test on magnets, and in our tests on 54 other crystals with direct gaps over 1.2 eV, it missed the refractive index measured below the gap by 3% on average."}, "notes": ["HSE06 can hold up moments and open a false gap in a compound that is really a metal, as many with one d electron or a mixed valence are.", "The onsets share the error of HSE06's gap. In our tests on 44 magnetic insulators of 3d metals, HSE06 missed the measured gap, mostly an edge of absorption, by 0.7 eV on average, and was usually too wide.", "The remaining notes are on the crystal's structure and ground state.", "In our tests on oxides, the gap in r²SCAN with a U missed measured ones by 0.5 eV on average, and was about as often too wide as too narrow.", "r²SCAN+U can choose the wrong magnetic order, or give one to a crystal that really has none.", "With a U, an order of the d orbitals can distort a crystal far more than it really does."], "caution": "Some of these results are doubtful; see the notes after them.", "values": {"refractive_index_at_long_wavelengths": 3.34, "electronic_permittivity": 11.2, "refractive_index_at_589_nm": 2.83, "refractive_index_at_589_nm_by_polarisation": {"at 43° from a": 2.4, "at 14° from b": 2.75, "nearly perpendicular to the ab plane": 3.27}, "birefringence_at_long_wavelengths": 0.78, "birefringence_at_589_nm": 0.868, "abbe_number": null, "onset_of_direct_absorption_at_1_per_μm_eV": 0.86, "onset_above_band_gap_eV": 0.07, "onset_of_direct_absorption_at_10_per_μm_eV": 0.86, "direct_absorption_at_589_nm_per_μm": 12, "efficiency_of_an_ideal_solar_cell_0.5_μm_thick_by_direct_absorption_percent": 24.2}, "structure": {"cell": {"a": 5.487, "b": 5.543, "c": 9.724, "alpha": 77.01, "beta": 74.43, "gamma": 60.74}, "sites": [["Sr", "2i", 0.1356, 0.1163, 0.6204], ["Sr", "2i", 0.2642, 0.3095, 0.1443], ["Co", "1a", 0, 0, 0], ["Co", "1h", 0.5, 0.5, 0.5], ["Pd", "2i", 0.429, 0.3733, 0.7729], ["O", "2i", 0.1554, 0.5835, 0.6394], ["O", "2i", 0.2156, 0.6227, 0.923], ["O", "2i", 0.2211, 0.8669, 0.1413], ["O", "2i", 0.268, 0.1105, 0.8598], ["O", "2i", 0.367, 0.8511, 0.3999], ["O", "2i", 0.3883, 0.4021, 0.3629]], "relaxed_in": "r²SCAN+U (U = 2.3 eV on Co)", "starting_structure": "a calculated one from the Alexandria database"}, "ground_state": {"method": "r²SCAN+U", "program": "dft", "energy_above_hull_meV_per_atom": 25, "magnetic_order": "antiferromagnetic"}, "notes_on_the_results": {"notes": ["Every transition is moved up by 0.52 eV, which makes the least direct gap 0.86 eV, as in HSE06. The band gap in HSE06 is 0.79 eV, and without phonons nothing is absorbed between the two.", "The transition across r²SCAN+U's least direct gap is weak: its Kane energy 2|p|²/m is 0.06 eV, as a mean over polarisations. That is summed over the 2 transitions within about 0.03 eV of the lowest. The first transition at that point whose mean Kane energy is 1 eV or more lies 2.28 eV higher. But absorption is strong just above that gap, so the transition across the least direct gap doesn't describe the edge.", "Up to 8 eV, the mean ε₂, smoothed by 0.1 eV, has peaks of 13 at 1.0 eV and 9.6 at 3.1 eV.", "Light of 589 nm lies above the direct gap, so the index there is the real part of a complex one, which we haven't tested and which can change fast with the wavelength. The mean index rises by 0.0928 from 656 to 486 nm, for an Abbe number of 19.8, which doesn't count, since the crystal absorbs at or near those wavelengths.", "Sunlight (AM1.5G) offers 55.4 mA/cm² above the band gap of 0.79 eV, of which a film 500 nm thick on a mirror, with no reflection at its front, absorbs 52.2 by direct transitions. With only the radiative loss of a perfect absorber with that gap, a film's efficiency would be 24.2%. That is as uncertain as the absorption near the edge.", "The shift exceeds the gap that it corrects, so the strength of the absorption near the edge is uncertain. Where that absorption is strong, the index is uncertain too, even at long wavelengths. In a magnet one shift for all transitions is crude, and those within an ion's own shell, which colour many such crystals, are missing.", "The remaining notes are on the crystal's structure and ground state.", "The crystal's relaxation began in space group R-3m with 20 atoms in the primitive cell, and didn't keep that symmetry."]}, "run_times": {"this_property": ["HSE06 single point with band energies, 3 runs (40 atoms, 16 k-points, spin-polarised): from 60 s (bands at 6 k-points) to 98 s (bands at 7 k-points) on 32 vCPUs (AMD EPYC), summing to 4.2 min.", "PBEsol+U single point, 6 runs (40 atoms, 8 k-points, spin-polarised): 23 to 26 s each on 4 vCPUs, summing to 2.5 min.", "PBEsol+U search for the lowest filling of the orbitals (40 atoms, 8 k-points, spin-polarised, light settings): 5.0 min on 4 vCPUs (AMD EPYC).", "r²SCAN+U single point with independent-particle optics (40 atoms, 240 k-points, 120-point k-mesh for the optics, 372 bands, k·p interpolation between the k-points, spin-polarised): 9.3 min on 16 vCPUs (AMD EPYC).", "r²SCAN+U single point with independent-particle optics (40 atoms, 240 k-points, 1 k-point for the optics, 126 empty bands, spin-polarised): 9.6 min on 32 vCPUs (AMD EPYC).", "Together these used 10 vCPU-hours."]}}